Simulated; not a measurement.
{"formula": "C13H23BrO", "space_group": "P2_1", "property": "orbital make-up of the electronic states", "method": {"name": "r²SCAN+rVV10, with Löwdin's projections of the states", "program": "our DFT code", "known_error": "In our tests on 61 crystals, our DFT code and VASP agreed within 0.05 eV on a centre and 1 point on a share nine times in ten, but another choice of orbitals often changes a share by 10 to 60% of itself, and typically moves a centre by 0.1 eV, or by 0.3 for an early metal's d and 0.7 for a metal's p."}, "notes": ["Our DFT code projects the states on free atoms' orbitals, made orthogonal by Löwdin's method, and our own script averages over energy, so counts and shares are approximate.", "A shell's centre is the mean energy of the middle 80% of its filled states, over all its element's atoms, and its marks are the means around their 10% and 90% points. Its count includes its share of the bonds, so a formally empty shell has one too.", "Energies are from the valence-band top, and states are counted down to −12 eV. A shell may have gaps between its marks, so its centre is a mean and needn't be a level. Weight in a distant band can pull a mark far out, and the centre too.", "The shares of the highest filled and the lowest empty state are means over any states that are degenerate with them. Those within 0.3 eV can differ, since a flatter band nearby can outweigh that state.", "The rest of the states lies in shells that aren't named, such as most elements' outer s, or in no orbital, as between the atoms.", "These states are calculated without spin–orbit coupling, which would split Br 4p.", "The remaining notes are on the crystal's structure and ground state.", "In a crystal of molecules, the gap in r²SCAN+rVV10 was typically 35 to 45% narrower than by G₀W₀ in our tests."], "caution": "Some of these results are doubtful; see the notes after them.", "structure": {"cell": {"a": 6.524, "b": 7.87, "c": 12.064, "beta": 96.72}, "sites": [["C", "2a", 0.0249, -0.0016, 0.1822], ["C", "2a", 0.0302, 0.8823, 0.2837], ["C", "2a", 0.0444, 0.9881, 0.3904], ["C", "2a", 0.1577, 0.266, 0.7264], ["C", "2a", 0.181, 0.2372, 0.0858], ["C", "2a", 0.2059, 0.1239, 0.1896], ["C", "2a", 0.2082, 0.231, 0.2967], ["C", "2a", 0.2244, 0.1127, 0.398], ["C", "2a", 0.3179, 0.5, 0.3996], ["C", "2a", 0.3243, 0.388, 0.0889], ["C", "2a", 0.3391, 0.4836, 0.198], ["C", "2a", 0.3668, 0.3789, 0.3067], ["C", "2a", 0.4097, 0.8187, 0.6641], ["H", "2a", 0.0279, 0.9217, 0.1063], ["H", "2a", 0.0251, 0.2919, 0.0794], ["H", "2a", 0.0594, 0.9034, 0.4631], ["H", "2a", 0.055, 0.2917, 0.29], ["H", "2a", 0.1006, 0.5583, 0.6078], ["H", "2a", 0.1208, 0.5694, 0.8273], ["H", "2a", 0.1539, 0.1818, 0.6541], ["H", "2a", 0.1661, 0.186, 0.8011], ["H", "2a", 0.1706, 0.8052, 0.2872], ["H", "2a", 0.1569, 0.5416, 0.3874], ["H", "2a", 0.1886, 0.1606, 0.0107], ["H", "2a", 0.1895, 0.5494, 0.1947], ["H", "2a", 0.2288, 0.1872, 0.4747], ["H", "2a", 0.3001, 0.3408, 0.7309], ["H", "2a", 0.2796, 0.4736, 0.0194], ["H", "2a", 0.305, 0.9273, 0.6632], ["H", "2a", 0.3464, 0.4405, 0.4816], ["H", "2a", 0.3694, 0.0421, 0.4025], ["H", "2a", 0.3649, 0.7245, 0.7225], ["H", "2a", 0.3977, 0.9677, 0.1284], ["H", "2a", 0.3899, 0.7628, 0.5806], ["H", "2a", 0.4162, 0.6128, 0.4008], ["H", "2a", 0.4559, 0.5836, 0.2003], ["O", "2a", 0.3963, 0.0314, 0.1971], ["Br", "2a", 0.3949, 0.8188, 0.9507]], "relaxed_in": "r²SCAN+rVV10", "starting_structure": "a measured one from the Crystallography Open Database"}, "values": {"filled_shells": {"C 2p": {"electrons_per_atom": 3.0, "centre_eV": -4.0, "lower_mark_eV": -8.2, "upper_mark_eV": -1.3}, "H 1s": {"electrons_per_atom": 0.7, "centre_eV": -4.59, "lower_mark_eV": -10.4, "upper_mark_eV": -1.6}, "O 2p": {"electrons_per_atom": 4.8, "centre_eV": -3.06, "lower_mark_eV": -7.9, "upper_mark_eV": 0.0}, "Br 4p": {"electrons_per_atom": 5.1, "centre_eV": -1.63, "lower_mark_eV": -4.5, "upper_mark_eV": -0.6}}, "shares_within_0.3_eV_of_the_valence_band_top_percent": {"O 2p": 47, "C 2p": 33, "Br 4p": 13, "H 1s": 5, "the rest": 2}, "shares_within_0.3_eV_of_the_conduction_band_bottom_percent": {"C 2p": 39, "Br 4p": 27, "H 1s": 12, "the rest": 22}, "shares_of_the_highest_filled_state_percent": {"O 2p": 46, "C 2p": 35, "Br 4p": 11, "H 1s": 6, "the rest": 2}, "shares_of_the_lowest_empty_state_percent": {"C 2p": 39, "Br 4p": 28, "H 1s": 11, "the rest": 22}}, "ground_state": {"method": "r²SCAN+rVV10", "program": "our DFT code", "energy_above_hull_meV_per_atom": 73, "magnetic_order": "none"}, "notes_on_the_results": {"notes": ["What a shell has below the lowest energy that is counted, as in the 2s bands of N, O and F, is left out, so its count can be short. That limit may run through a band here, so the marks and centres of H 1s may depend on it.", "The remaining notes are on the crystal's structure and ground state.", "Its volume ends 6% smaller than in the measured structure from which it began. The calculation leaves out thermal and zero-point expansion."]}, "run_times": {"this_property": ["Our DFT code, r²SCAN+rVV10 single point with density of states (76 atoms, 48 k-points, 315-point k-mesh for the density of states): 3.1 min on 16 vCPUs (AMD EPYC)."]}}